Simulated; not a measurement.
{"property": "how strain changes a point defect's energies", "host": "fcc Au", "formula": "Au", "defect": "Sc on a site of Au", "symbol": "Sc_Au", "method": "Plane-wave PAW DFT, in a supercell of 108 sites with 6×6×6 k-points, Methfessel–Paxton smearing of 0.2 eV and the defect's own symmetry, at 0 K and without vibrations, dispersion or spin–orbit coupling. It started on that site and was rattled and relaxed, and no other site was searched. PBEsol relaxed the atoms to 0.005 eV/Å without strain, and to 0.01 at each strain of the series. r²SCAN and RPBE each moved the atoms again, without strain. Each method has its own lattice and elastic constants, and its cutoff's middle is 390 eV in PBEsol, 450 eV in r²SCAN and 390 eV in RPBE. Each relaxed cell was searched for lower electronic states of that symmetry. A strained one starts from the unstrained structure and magnetic order, so another form may come lower under strain. Dipoles come from the stress less the perfect supercell's, averaged over the defect's own symmetry.", "known_error": "On about 4×4×4 k-points the main method (PBEsol, or RPBE in Fe, Co and Ni) missed 63 measured volumes of solutes and vacancies in elemental metals by just over 25% of their mean size on average, with every clear sign right, which narrowly fails a mark that was set beforehand. It was worst in iron and for both vacancies that were checked, whose contractions came out about twice the measured ones. No compound was checked. The series' departures from straight lines depend on the k-mesh, and are unsure.", "definitions": "Strain and stress are positive in tension. The conventional cell's a lies along x and its b in the plane of x and y, and tensors are listed as xx, yy, zz, yz, xz and xy. The elastic dipole is minus the formation energy's slope in the strain, with the atoms' chemical potentials fixed. The relaxation volume is that energy's slope in the pressure, where 1 Å³ is 6.24 meV/GPa. It's the crystal's change of volume at a fixed number of sites. An atom's listed neighbours are only its nearest, and may leave out bonds that are over about a tenth longer. Under biaxial strain the crystal is a film on the named plane with a free face, and under uniaxial stress a bar along the named direction with free sides, both by linear elasticity.", "notes": [], "host_crystal": {"space_group": "Fm-3m", "a_b_c_Å": {"PBEsol": [4.083, 4.083, 4.083], "r²SCAN": [4.124, 4.124, 4.124], "RPBE": [4.198, 4.198, 4.198]}, "volume_per_atom_Å3": {"PBEsol": 17.01, "r²SCAN": 17.54, "RPBE": 18.5}, "bulk_modulus_GPa": {"PBEsol": 175, "r²SCAN": 154, "RPBE": 121}, "elastic_constants_in_PBEsol_GPa": {"C11": 193, "C12": 166, "C44": 34}}, "structure_in_PBEsol": {"point_group_within_0.04_Å": "m-3m", "in_words": "One Sc has 12 Au at 2.87 Å, and lies on a site of Au, which in the perfect crystal has 12 neighbours at a mean 2.89 Å.", "nearest_atoms_Å": ["Sc 0.00 0.00 0.00", "Au 2.03 2.03 0.00", "Au 2.03 0.00 2.03", "Au 2.03 0.00 -2.03", "Au -2.03 2.03 0.00", "Au -2.03 -2.03 0.00", "Au 0.00 -2.03 -2.03", "Au -2.03 0.00 2.03", "Au 0.00 2.03 2.03", "Au 0.00 -2.03 2.03", "Au 2.03 -2.03 0.00", "Au -2.03 0.00 -2.03", "Au 0.00 2.03 -2.03"]}, "Bader_charges_and_volumes_in_PBEsol": "Sc +1.65 e and 10.0 Å³", "elastic_dipole_eV": {"PBEsol": [1.9, 1.9, 1.9, 0.0, 0.0, 0.0], "r²SCAN": [1.7, 1.7, 1.7, 0.0, 0.0, 0.0], "RPBE": [1.3, 1.3, 1.3, 0.0, 0.0, 0.0]}, "relaxation_volume_Å3": {"PBEsol": 1.7, "r²SCAN": 1.7, "RPBE": 1.8}, "slopes_of_the_formation_energy": {"meV_per_%_of_biaxial_strain": {"(1 1 1)": {"PBEsol": -12, "r²SCAN": -9, "RPBE": -8}}, "meV_per_%_of_strain_under_uniaxial_stress": {"[1 0 0]": {"PBEsol": -1, "r²SCAN": -1, "RPBE": -1}}}, "agreement_of_the_methods": "Each of the defect's volumes and slopes has 3 methods. Of the 2 that aren't close to zero, they agree on every sign, and their range is a median 19% of the largest size.", "series_in_PBEsol": {"hydrostatic_pressure": {"volume_change_%": [-1.5, 0.0, 1.5], "pressure_GPa": [2.75, 0.0, -2.5], "defect": {"change_in_formation_energy_meV": [28, 0, -29], "mean_distance_from_Sc_to_its_12_nearest_Au_Å": [2.86, 2.874, 2.888]}}, "biaxial_strain_on_(1 1 1)": {"strain_%": [-2.0, -1.0, 0.0, 1.0, 2.0], "stress_GPa": [-4.1, -1.83, 0.0, 1.45, 2.59], "volume_change_per_unit_strain": 0.62, "defect": {"change_in_formation_energy_meV": [-12, -10, 0, -31, -52], "mean_distance_from_Sc_to_its_12_nearest_Au_Å": [2.862, 2.868, 2.874, 2.88, 2.886]}}, "uniaxial_stress_along_[1 0 0]": {"strain_%": [-1.0, 0.0, 1.0], "stress_GPa": [-0.35, 0.0, 0.42], "volume_change_per_unit_strain": 0.07, "defect": {"change_in_formation_energy_meV": [-3, 0, -6], "mean_distance_from_Sc_to_its_12_nearest_Au_Å": [2.873, 2.874, 2.875]}}}, "run_times": ["PBEsol relaxation, in the DFT code (108 atoms): 40 s on 32 vCPUs (AMD EPYC).", "PBEsol relaxation and search for lower states of the perfect supercell, in the DFT code (108 atoms): 96 s on 32 vCPUs (Intel Xeon).", "PBEsol relaxation and search for lower states, in the DFT code (108 atoms): 132 s on 32 vCPUs (AMD EPYC).", "PBEsol relaxations and searches for lower states under strain of the perfect supercell, in the DFT code, 3 runs (108 atoms): 174 to 736 s each on 32 vCPUs (AMD EPYC).", "PBEsol relaxations and searches for lower states under strain, in the DFT code, 3 runs (108 atoms): 275 to 1,586 s each on 32 vCPUs (AMD EPYC, Intel Xeon).", "r²SCAN relaxation and search for lower states of the perfect supercell, in the DFT code (108 atoms): 199 s on 32 vCPUs (AMD EPYC).", "r²SCAN relaxation and search for lower states, in the DFT code (108 atoms): 886 s on 32 vCPUs (Intel Xeon).", "RPBE relaxation and search for lower states of the perfect supercell, in the DFT code (108 atoms): 80 s on 32 vCPUs (AMD EPYC).", "RPBE relaxation and search for lower states, in the DFT code (108 atoms): 133 s on 32 vCPUs (AMD EPYC)."]}